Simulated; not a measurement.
{"formula": "CaMgGa3", "space_group": "I-4m2", "property": "orbital make-up of the electronic states", "method": {"name": "r²SCAN, with Löwdin's projections of the states", "program": "our DFT code", "known_error": "In our tests on 61 crystals, our DFT code and VASP agreed within 0.05 eV on a centre and 1 point on a share nine times in ten, but another choice of orbitals often changes a share by 10 to 60% of itself, and typically moves a centre by 0.1 eV, or by 0.3 for an early metal's d and 0.7 for a metal's p."}, "notes": ["Our DFT code projects the states on free atoms' orbitals, made orthogonal by Löwdin's method, and our own script averages over energy, so counts and shares are approximate.", "A shell's centre is the mean energy of the middle 80% of its filled states, over all its element's atoms, and its marks are the means around their 10% and 90% points. Its count includes its share of the bonds, so a formally empty shell has one too.", "Energies are from the Fermi level, and states are counted down to −17 eV. A shell may have gaps between its marks, so its centre is a mean and needn't be a level. Weight in a distant band can pull a mark far out, and the centre too.", "Densities of states are of both spins, and are converged to about 5%, except beside narrow peaks and in dips. Those at the Fermi level are averaged over about 0.1 eV, so beside a steep edge they take in its tail.", "The rest of the states lies in shells that aren't named, such as most elements' outer s, or in no orbital, as between the atoms. Most metals' empty p shells aren't projected on, so their neighbours' counts and shares take in part of that weight.", "The empty d shell of Ca is projected on for the shares, and not for the counts.", "The d shell of Ca is wide enough to take in part of the neighbours' states, so its weight at the Fermi level can be too high."], "values": {"filled_shells": {"Ga 4s": {"electrons_per_atom": 1.2, "centre_eV": -6.86, "lower_mark_eV": -9.4, "upper_mark_eV": -2.8}, "Ga 4p": {"electrons_per_atom": 2.7, "centre_eV": -2.95, "lower_mark_eV": -7.3, "upper_mark_eV": -0.8}}, "states_at_the_fermi_level_per_eV_per_atom": 0.21, "mean_states_per_eV_per_atom_in_ranges_from_the_fermi_level": {"−1.5 to 0 eV": 0.34, "−0.3 to 0 eV": 0.2, "0 to 0.3 eV": 0.25, "0 to 1.5 eV": 0.33}, "shares_at_the_fermi_level_percent": {"Ga 4p": 62, "Ca 3d": 21, "Ga 4s": 8, "the rest": 8}, "states_at_the_fermi_level_per_eV_per_atom_of_its_element": {"Ca 3d": 0.22, "Ga 4s": 0.03, "Ga 4p": 0.22}}, "structure": {"cell": {"a": 4.26, "c": 11.369}, "sites": [["Ca", "2a", 0, 0, 0], ["Mg", "2c", 0, 0.5, 0.25], ["Ga", "2d", 0, 0.5, 0.75], ["Ga", "4e", 0, 0, 0.3919]], "relaxed_in": "r²SCAN", "starting_structure": "a calculated one, made by putting other elements into a structure from the Materials Project or the Crystallography Open Database and relaxing it with the learned potential PET-OMat"}, "ground_state": {"method": "r²SCAN", "program": "our DFT code", "energy_above_hull_meV_per_atom": 0, "magnetic_order": "none"}, "notes_on_the_results": {"notes": ["Within 1.5 eV of the Fermi level the density of states, per eV and atom and averaged over about 0.1 eV, is highest (0.58) at the lower end of that range. Within 1.5 eV of the Fermi level it is lowest (0.20) at −0.20 eV."]}, "run_times": {"this_property": ["Our DFT code, r²SCAN single point with density of states, 2 runs (5 atoms, 9×9×9 k-mesh, 17×17×17 k-mesh for the density of states): 16 s each on 16 vCPUs (AMD EPYC).", "Of these, the runs added for the analysis of the shells (methods run: r²SCAN) used 4.3 vCPU-minutes.", "Of these, the runs added for the analysis of the Fermi level (methods run: r²SCAN) used 4.3 vCPU-minutes.", "A calculation may also rest on runs that weren't added for it."]}}